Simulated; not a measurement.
{"formula": "Sn4Te3Se", "space_group": "Cmmm", "property": "Seebeck coefficient against doping and temperature", "of": {"carriers": "holes"}, "method": {"name": "Boltzmann equation at a constant relaxation time, on r²SCAN's bands with spin–orbit coupling and without rVV10", "program": "The DFT code and BoltzTraP2 26.3.1", "known_error": "In our tests on six undoped semimetals at 300 K, it had the wrong sign in four, and missed the measured coefficients by 9 to 177 μV/K. In later tests with the DFT code on ScAs and WSi₂, whose bands overlap by over 1 eV, it had the right signs, and missed their small coefficients by up to 7 μV/K. Our only test on a doped crystal whose bands overlap by over 0.1 eV in r²SCAN was Cu₃SbSe₄, which is really a semiconductor, and there it missed measured coefficients by up to 340 μV/K."}, "notes": ["BoltzTraP2 interpolated the bands from 643 k-points that symmetry leaves distinct, and misses further points near the edges by about 5 meV.", "Each mass is that of one parabolic band with as many holes and the same conductivity or Seebeck coefficient. Those are of the holes alone, and count the undoped crystal's own among them.", "The values without an axis are for grains of all orientations side by side.", "While one sign of carrier conducts, the coefficient depends on how the relaxation time changes with energy, and not on its length. The second set of values has scattering in proportion to the density of states, which in doped crystals missed measurements by more, nearly always falling short, and sometimes had the wrong sign. Among undoped semimetals it had the measured sign in CoSi, NbP, NbAs, TaAs and ScAs, but on r²SCAN's bands not in Fe₂VAl.", "Doping only moves the Fermi level in the static crystal's bands, which is crude at 10²¹ per cm³. Phonon drag and polarons are left out, and whether the crystal can be so doped or so heated isn't calculated."], "caution": "Some of these results are doubtful; see the notes after them.", "structure": {"cell": {"a": 8.828, "b": 12.493, "c": 4.419}, "sites": [["Sn", "4g", 0.239, 0, 0], ["Sn", "4j", 0, 0.2441, 0.5], ["Te", "2c", 0.5, 0, 0.5], ["Te", "4e", 0.25, 0.25, 0], ["Se", "2d", 0, 0, 0.5]], "relaxed_in": "r²SCAN+rVV10", "starting_structure": "a calculated one from the Alexandria database"}, "values": {"net_doping_per_cm3": [1e+18, 1e+19, 1e+20, 1e+21], "seebeck_coefficient_microvolt_per_K": {"300 K": [-23, 54, 78, null], "600 K": [21, 70, 147, 63], "900 K": [57, 80, 175, 89]}, "seebeck_coefficient_with_scattering_by_density_of_states_microvolt_per_K": {"300 K": [31, -16, 19, null], "600 K": [18, 8, 5, 7], "900 K": [21, 19, 8, 9]}, "seebeck_coefficient_by_axis_microvolt_per_K": {"a": {"300 K": [-20, 56, 73, null], "600 K": [28, 71, 141, 64], "900 K": [64, 85, 171, 90]}, "b": {"300 K": [-62, 41, 92, null], "600 K": [-12, 51, 161, 57], "900 K": [33, 60, 178, 83]}, "c": {"300 K": [-1, 60, 72, null], "600 K": [39, 81, 143, 66], "900 K": [71, 92, 176, 91]}}, "conductivity_over_relaxation_time_1e18_per_ohm_m_s": {"300 K": [2.7, 3.3, 19, null], "600 K": [5.3, 5.6, 19, 140], "900 K": [10, 11, 20, 130]}, "conductivity_over_relaxation_time_by_axis_1e18_per_ohm_m_s": {"a": {"300 K": [3.2, 3.9, 21, null], "600 K": [5.9, 6.3, 20, 150], "900 K": [11, 11, 21, 130]}, "b": {"300 K": [2.0, 2.1, 16, null], "600 K": [4.2, 4.3, 16, 120], "900 K": [8.9, 9.1, 17, 110]}, "c": {"300 K": [3.0, 4.0, 21, null], "600 K": [5.7, 6.2, 21, 160], "900 K": [11, 11, 22, 140]}}, "undoped_seebeck_coefficient_microvolt_per_K": {"300 K": -34, "600 K": 16, "900 K": 55}, "undoped_seebeck_coefficient_with_scattering_by_density_of_states_microvolt_per_K": {"300 K": 37, "600 K": 19, "900 K": 22}, "undoped_seebeck_coefficient_by_axis_microvolt_per_K": {"a": {"300 K": -30, "600 K": 23, "900 K": 61}, "b": {"300 K": -73, "600 K": -18, "900 K": 30}, "c": {"300 K": -11, "600 K": 34, "900 K": 68}}, "undoped_conductivity_over_relaxation_time_1e18_per_ohm_m_s": {"300 K": 2.8, "600 K": 5.2, "900 K": 10}, "undoped_conductivity_over_relaxation_time_by_axis_1e18_per_ohm_m_s": {"a": {"300 K": 3.2, "600 K": 5.8, "900 K": 11}, "b": {"300 K": 2.1, "600 K": 4.2, "900 K": 8.9}, "c": {"300 K": 3.0, "600 K": 5.7, "900 K": 11}}, "undoped_carriers_of_each_sign_per_cm3": {"300 K": 4.4e+18, "600 K": 1.3e+19, "900 K": 3.3e+19}, "fermi_level_below_the_valence_band_top_eV": {"300 K": [0.14, 0.2, 0.37, null], "600 K": [0.17, 0.19, 0.34, 0.61], "900 K": [0.18, 0.19, 0.3, 0.59]}, "conductivity_mass_in_electron_masses": {"300 K": [0.067, 0.093, 0.15, null], "600 K": [0.11, 0.12, 0.15, 0.2], "900 K": [0.14, 0.14, 0.16, 0.22]}, "seebeck_mass_in_electron_masses": {"300 K": [0.073, 0.12, 0.58, null], "600 K": [0.23, 0.27, 0.66, 1.1], "900 K": [0.51, 0.53, 0.74, 1.0]}, "highest_power_factor_over_relaxation_time_1e10_W_per_m_K2_s": {"300 K": 26, "600 K": 73, "900 K": 120}, "doping_at_that_power_factor_per_cm3": {"300 K": 4e+20, "600 K": 5e+20, "900 K": 5e+20}, "seebeck_coefficient_at_that_power_factor_microvolt_per_K": {"300 K": 58, "600 K": 98, "900 K": 124}, "with_a_coefficient_of_at_least_100_microvolt_per_K": {"highest_power_factor_over_relaxation_time_1e10_W_per_m_K2_s": {"600 K": 73}, "doping_at_that_power_factor_per_cm3": {"600 K": 4e+20}, "seebeck_coefficient_at_that_power_factor_microvolt_per_K": {"600 K": 101}}, "overlap_of_these_bands_eV": 0.12}, "ground_state": {"method": "r²SCAN+rVV10", "program": "dft", "energy_above_hull_meV_per_atom": 23, "magnetic_order": "none"}, "notes_on_the_results": {"notes": ["The undoped crystal's own electrons and holes change the coefficient by 10 μV/K or more up to 10¹⁹ per cm³ at 300 K, up to 10¹⁹ at 600 K and up to 10²⁰ at 900 K, and the second set's often at heavier doping and lower temperature too. Those values, of which some even have their sign reversed, hang on the overlap, and on giving electrons and holes the same relaxation time. r²SCAN can close a real gap. HSE06 gives these bands no gap.", "The bands have an overlap of 0.12 eV, against an overlap of 0.16 eV without spin–orbit coupling. A narrow gap or an overlap can change much with the method, and these results with it.", "Within 0.3 eV of their top, the valence bands have maxima at the zone-boundary point k = (0, 1, 0.5) (one valley) and at Γ (one valley). Here k is in the reciprocal axes of the conventional cell. Valleys with a barrier of under 15 meV between them count as one.", "If the real crystal has a gap, even HSE06 may leave it too narrow or closed, since the structure was relaxed without one, which can move the bonds that set it.", "The undoped values hang on the overlap, and the coefficient above all on the assumption that electrons and holes have the same relaxation time. At 300 K the two sets disagree even in its sign, so the bands alone don't settle it.", "A null Seebeck coefficient at one doping is where the Fermi level would lie over 0.5 eV beyond the overlap, which wasn't calculated.", "The highest power factor is sought among the dopings of 10¹⁷ to 10²¹ per cm³ that give the coefficient the carriers' own sign, and leave the Fermi level within 0.5 eV of the overlap. At 300 and 600 K its coefficient is under 100 μV/K in size, so the carriers' own conduction of heat would leave a poor thermoelectric.", "The remaining notes are on the crystal's structure and ground state.", "The ground state's bands, in r²SCAN+rVV10, touch or overlap only slightly, and that functional can close a real gap."]}, "run_times": {"this_property": ["r²SCAN single point, 2 runs (8 atoms): 4 s (45 k-points) and 14 s (384 k-points) on 4 vCPUs (AMD EPYC).", "r²SCAN single point with band energies, 2 runs (8 atoms, 225 k-points): 9 s (bands at 166 k-points) and 21 s (bands at 519 k-points) on 16 vCPUs.", "r²SCAN single point with band energies, 2 runs (8 atoms, 225 k-points): 11 s (bands at 32 k-points) and 17 s (bands at 10 k-points) on 4 vCPUs.", "r²SCAN+SOC single point with band energies, 4 runs (8 atoms, 240 k-points): from 31 s (bands at 33 k-points) to 63 s (bands at 254 k-points) on 16 vCPUs (Intel Xeon), summing to 3.2 min.", "BoltzTraP2, band interpolation and Boltzmann transport (8 atoms, 9 bands, 643 irreducible k-points): 16 s on 4 vCPUs (AMD EPYC).", "BoltzTraP2, band interpolation and search for valleys (8 atoms, 9 bands, 643 irreducible k-points): 14 s on 4 vCPUs (AMD EPYC).", "Together these used 65 vCPU-minutes."]}}